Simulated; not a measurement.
{"material": "amorphous LaScO₃ on 4H-SiC", "family": "amorphous insulators on GaN and silicon carbide", "design": {"channel": "4H-SiC", "host": "La", "guest": "Sc", "share": 0.5, "nitrogen": 0}, "what": "one cell of amorphous LaScO₃", "formula": "La20Sc20O60", "method": "Quenched from the melt with the learned potential PET-MAD, which also gave the vibrations, and relaxed with its cell in r²SCAN (our DFT code). The gap with vibrations is from one snapshot, so its difference from the gap at rest is noisy. A gap is at Γ. It passes over one filled level for every 20 anions, and up to as many empty ones that are spread over fewer than ten atoms. The optical permittivity is from r²SCAN in VASP.", "check_against_measurements": {"summary": "Barriers for holes were compared with 18 photoemission values from three groups, mostly of simple oxides on GaN. A change of insulator within one group's values was 0.63 eV off, against 1.03 eV for predicting no change, but among the metal oxides alone it was hardly better than predicting no change. Barriers for electrons failed the same check (1.6 eV off, no better than no change), and oxynitrides, the interface's own dipole and the other properties are unchecked.", "properties": {"barrier for holes": {"bar": "missed, with an error in a change of 0.63 eV, where 0.5 was allowed and predicting no change gives 1.03", "least_change_taken_as_resolved": "0.65 eV"}}, "failed": {"barrier for electrons": "an error in a change of 1.63 eV, against a bar of 0.50 and 1.60 for predicting no change"}}, "known_limit": "Against 12 measured cases on GaN and SiC, ten of this method's conduction edges were within about 0.8 eV, as often high as low. MgO's was about 3 eV too low, and that of an oxide of Al and Ti 1.5 eV too high. So a change in the barrier for electrons between insulators was no better than predicting none.", "caveats": ["By our own rule, a cell is partly crystallised if its cations' strongest Bragg peak is over half a perfect crystal's. Glassy ones have 0.15 to 0.4 of it, and some lie between.", "The hybrid's gaps of these glasses can miss those of real films by about 2 eV either way. Silica's is 9.9 eV against a measured 8.9 (Afanas'ev and Stesmans, 2000), and MgO's barriers on GaN are 2.3 eV for holes and 0.1 for electrons, against a measured 1.2 and 2.8 (Supardan and colleagues, 2019)."], "quench_ps": 14.4, "partly_crystallised": false, "density_g_cm3": 5.196, "optical_permittivity_zz": 4.257, "gap_ev": {"r2scan": 4.085, "hse06": 5.136, "dielectric_dependent_pbe0": 5.746, "dielectric_dependent_pbe0_with_vibrations": 5.523}, "cations": {"La": {"anions_around": 6.75, "median_bond_angstrom": 2.492}, "Sc": {"anions_around": 5.6, "median_bond_angstrom": 2.11}}, "largest_force_left_ev_angstrom": 0.04, "structure_from_learned_potential": {"lattice_angstrom": [[11.376, 0.0, 0.0], [0.0, 11.376, 0.0], [0.0, 0.0, 11.376]], "sites_fractional": [["La", 0.1928, 0.2214, 0.767], ["La", 0.4749, 0.5808, 0.2546], ["La", 0.9808, 0.3295, 0.4982], ["Sc", 0.7854, 0.3442, 0.2862], ["Sc", 0.7094, 0.0542, 0.1574], ["O", 0.1544, 0.3461, 0.6022], ["O", 0.3969, 0.604, 0.6938], ["La", 0.992, 0.2495, 0.037], ["O", 0.1938, 0.1461, 0.3833], ["O", 0.015, 0.699, 0.1392], ["O", 0.7301, 0.2683, 0.4533], ["O", 0.6903, 0.2286, 0.1734], ["O", 0.0965, 0.0293, 0.6868], ["La", 0.4281, 0.9786, 0.271], ["O", 0.397, 0.4116, 0.532], ["O", 0.8648, 0.7181, 0.4012], ["O", 0.8692, 0.9592, 0.8093], ["O", 0.2512, 0.8607, 0.1858], ["Sc", 0.6121, 0.6151, 0.904], ["O", 0.3813, 0.0957, 0.8679], ["Sc", 0.7953, 0.1093, 0.8628], ["O", 0.1008, 0.876, 0.9762], ["La", 0.0877, 0.8389, 0.7738], ["O", 0.5979, 0.4029, 0.2929], ["Sc", 0.5009, 0.2678, 0.1982], ["O", 0.6214, 0.0999, 0.8331], ["Sc", 0.9208, 0.0285, 0.6389], ["La", 0.7474, 0.8123, 0.7359], ["O", 0.7378, 0.9954, 0.5497], ["O", 0.8655, 0.4784, 0.3734], ["O", 0.4419, 0.2297, 0.3813], ["O", 0.9487, 0.2603, 0.2935], ["O", 0.5323, 0.9006, 0.7121], ["Sc", 0.1784, 0.7373, 0.0626], ["O", 0.188, 0.3854, 0.3729], ["Sc", 0.5578, 0.3471, 0.4592], ["Sc", 0.6021, 0.8053, 0.0878], ["Sc", 0.7788, 0.1014, 0.4185], ["O", 0.3777, 0.3937, 0.1873], ["O", 0.8373, 0.0735, 0.0336], ["La", 0.7425, 0.346, 0.701], ["O", 0.9377, 0.845, 0.6218], ["O", 0.6261, 0.4765, 0.5678], ["O", 0.0957, 0.3921, 0.8807], ["O", 0.6745, 0.7274, 0.5648], ["La", 0.2914, 0.4516, 0.9868], ["La", 0.5363, 0.0716, 0.6042], ["Sc", 0.2934, 0.2685, 0.4894], ["O", 0.6422, 0.6096, 0.0785], ["O", 0.0732, 0.6478, 0.6508], ["La", 0.6923, 0.3851, 0.02], ["O", 0.3593, 0.1469, 0.1681], ["O", 0.36, 0.8557, 0.9374], ["La", 0.7005, 0.8377, 0.3833], ["O", 0.3525, 0.6707, 0.4133], ["O", 0.2427, 0.6142, 0.1782], ["O", 0.5493, 0.269, 0.6639], ["O", 0.6584, 0.6307, 0.3443], ["O", 0.6048, 0.445, 0.83], ["Sc", 0.4744, 0.4426, 0.6955], ["Sc", 0.7532, 0.5749, 0.4886], ["Sc", 0.503, 0.954, 0.8844], ["O", 0.513, 0.2909, 0.0165], ["O", 0.8569, 0.4341, 0.1373], ["O", 0.8196, 0.2924, 0.9042], ["O", 0.3261, 0.1454, 0.6091], ["La", 0.2304, 0.5434, 0.5486], ["Sc", 0.0269, 0.1019, 0.3198], ["La", 0.2267, 0.9808, 0.5382], ["Sc", 0.2505, 0.2709, 0.2424], ["O", 0.0763, 0.0776, 0.1552], ["O", 0.3618, 0.3536, 0.8113], ["O", 0.1173, 0.859, 0.4131], ["O", 0.2735, 0.8178, 0.6829], ["O", 0.1154, 0.1407, 0.9283], ["O", 0.7906, 0.6283, 0.8369], ["O", 0.6078, 0.7943, 0.9069], ["O", 0.5141, 0.7923, 0.2385], ["O", 0.9501, 0.1168, 0.4852], ["La", 0.0712, 0.4983, 0.2443], ["La", 0.9513, 0.9153, 0.1061], ["La", 0.8183, 0.6299, 0.2032], ["Sc", 0.22, 0.742, 0.3179], ["O", 0.6289, 0.0332, 0.3215], ["O", 0.4285, 0.9368, 0.4745], ["O", 0.5639, 0.9799, 0.0725], ["O", 0.8588, 0.179, 0.7045], ["O", 0.433, 0.5988, 0.9404], ["O", 0.7568, 0.8345, 0.1611], ["La", 0.2475, 0.0254, 0.0253], ["La", 0.4631, 0.7557, 0.5717], ["O", 0.1106, 0.6232, 0.4016], ["La", 0.9859, 0.5355, 0.7956], ["Sc", 0.3415, 0.7123, 0.837], ["Sc", 0.4893, 0.2299, 0.8556], ["Sc", 0.0075, 0.7427, 0.4957], ["O", 0.8838, 0.469, 0.6212], ["O", 0.862, 0.0162, 0.2823], ["O", 0.1504, 0.3506, 0.1241], ["O", 0.1882, 0.65, 0.9023]]}, "structure_after_r2scan": {"lattice_angstrom": [[11.078, 0.036, -0.066], [0.036, 11.56, 0.088], [-0.066, 0.088, 11.574]], "sites_fractional": [["La", 0.1913, 0.2207, 0.7655], ["La", 0.4703, 0.5837, 0.2527], ["La", 0.9728, 0.3297, 0.4975], ["Sc", 0.7864, 0.3465, 0.2821], ["Sc", 0.7098, 0.0532, 0.1528], ["O", 0.1531, 0.3412, 0.5979], ["O", 0.3896, 0.5992, 0.6908], ["La", 0.9934, 0.2462, 0.0368], ["O", 0.1996, 0.1436, 0.3831], ["O", 0.0237, 0.7053, 0.1533], ["O", 0.7299, 0.2662, 0.4469], ["O", 0.6952, 0.2278, 0.1714], ["O", 0.0962, 0.0349, 0.6854], ["La", 0.4214, 0.9768, 0.2745], ["O", 0.3997, 0.4054, 0.5354], ["O", 0.8612, 0.7183, 0.4096], ["O", 0.8691, 0.9599, 0.8001], ["O", 0.2451, 0.8603, 0.1819], ["Sc", 0.6171, 0.6213, 0.9082], ["O", 0.3772, 0.0929, 0.8685], ["Sc", 0.798, 0.1045, 0.8631], ["O", 0.0931, 0.876, 0.9793], ["La", 0.0859, 0.852, 0.7789], ["O", 0.602, 0.4043, 0.288], ["Sc", 0.5051, 0.267, 0.1979], ["O", 0.6202, 0.0876, 0.8357], ["Sc", 0.9153, 0.0316, 0.6338], ["La", 0.7452, 0.8131, 0.7349], ["O", 0.7343, 0.9964, 0.5443], ["O", 0.8606, 0.4781, 0.3739], ["O", 0.4406, 0.2393, 0.3763], ["O", 0.9553, 0.2676, 0.2926], ["O", 0.5322, 0.8977, 0.7148], ["Sc", 0.1843, 0.7386, 0.0583], ["O", 0.1917, 0.3826, 0.3701], ["Sc", 0.5614, 0.3519, 0.453], ["Sc", 0.6033, 0.8075, 0.0911], ["Sc", 0.7715, 0.1011, 0.4119], ["O", 0.3801, 0.3922, 0.183], ["O", 0.84, 0.0626, 0.0318], ["La", 0.7486, 0.3519, 0.7104], ["O", 0.9425, 0.8499, 0.6191], ["O", 0.6273, 0.4709, 0.5688], ["O", 0.0975, 0.3902, 0.8795], ["O", 0.6697, 0.7252, 0.5687], ["La", 0.301, 0.4423, 0.9874], ["La", 0.5382, 0.0721, 0.6148], ["Sc", 0.2941, 0.2671, 0.4888], ["O", 0.6436, 0.6149, 0.0818], ["O", 0.0809, 0.6472, 0.6452], ["La", 0.6908, 0.3893, 0.0206], ["O", 0.3642, 0.1459, 0.1686], ["O", 0.348, 0.8493, 0.9327], ["La", 0.692, 0.8359, 0.3869], ["O", 0.3489, 0.6707, 0.4089], ["O", 0.2508, 0.614, 0.1735], ["O", 0.5552, 0.2673, 0.6831], ["O", 0.6524, 0.6304, 0.3508], ["O", 0.6104, 0.4563, 0.8319], ["Sc", 0.4755, 0.44, 0.6978], ["Sc", 0.7535, 0.5756, 0.4955], ["Sc", 0.5001, 0.9476, 0.8837], ["O", 0.5096, 0.2931, 0.0145], ["O", 0.8581, 0.4392, 0.1389], ["O", 0.812, 0.284, 0.9093], ["O", 0.3297, 0.1441, 0.6076], ["La", 0.2293, 0.5371, 0.5399], ["Sc", 0.0268, 0.1111, 0.3189], ["La", 0.2226, 0.9839, 0.5369], ["Sc", 0.2538, 0.2664, 0.2433], ["O", 0.0846, 0.0858, 0.1588], ["O", 0.3634, 0.3485, 0.8121], ["O", 0.1205, 0.855, 0.4119], ["O", 0.2731, 0.8223, 0.6821], ["O", 0.1114, 0.1374, 0.9254], ["O", 0.7975, 0.6362, 0.837], ["O", 0.608, 0.795, 0.9107], ["O", 0.5125, 0.795, 0.2379], ["O", 0.9489, 0.1178, 0.4813], ["La", 0.0762, 0.4937, 0.2397], ["La", 0.9613, 0.9126, 0.1262], ["La", 0.8183, 0.6299, 0.2157], ["Sc", 0.2096, 0.7388, 0.3112], ["O", 0.6251, 0.0335, 0.3137], ["O", 0.4316, 0.9382, 0.4762], ["O", 0.5612, 0.977, 0.0684], ["O", 0.8559, 0.1791, 0.7042], ["O", 0.4318, 0.599, 0.9361], ["O", 0.7591, 0.8349, 0.1708], ["La", 0.2483, 0.0244, 0.0244], ["La", 0.4533, 0.757, 0.5735], ["O", 0.1038, 0.62, 0.3967], ["La", 0.9975, 0.5434, 0.7947], ["Sc", 0.3343, 0.7064, 0.8317], ["Sc", 0.4917, 0.2229, 0.8585], ["Sc", 0.0108, 0.7424, 0.5], ["O", 0.8841, 0.4743, 0.6179], ["O", 0.8631, 0.025, 0.2799], ["O", 0.1527, 0.3476, 0.1232], ["O", 0.1766, 0.6536, 0.8984]]}, "run_times": ["r²SCAN and HSE06 on the channel's crystal in our DFT code (8 atoms): 8 s on 16 vCPUs (Intel Xeon).", "melt, quench and vibrations of the glass with PET-MAD, 6 runs (100 atoms): 2,043 to 2,118 s each on 4 vCPUs (AMD EPYC).", "r²SCAN relaxation of the glass in our DFT code, 6 runs (100 atoms): 109 to 695 s each on 16 vCPUs (AMD EPYC, Intel Xeon).", "levels of the glass in our DFT code, once with HSE06 and twice with dielectric-dependent PBE0, 6 runs (100 atoms): 292 to 590 s each on 16 vCPUs (AMD EPYC, Intel Xeon).", "melt and quench of the insulator on the channel with PET-MAD, 10 runs (270 atoms): 639 to 3,447 s each on 16 vCPUs (AMD EPYC, Intel Xeon).", "r²SCAN relaxation of the stack in our DFT code, 10 runs (366 atoms): 250 to 533 s each on 16 vCPUs (AMD EPYC, Intel Xeon)."]}